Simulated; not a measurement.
{"formula": "ZnNpF6", "space_group": "Fm-3m", "property": "relaxed structure and formation energy", "method": {"name": "r²SCAN+U (U = 1 eV on Np)", "program": "dft", "known_error": "On 18 oxides and halides of Np and Pu in our tests, each left out of the fit of its elements' energies, it missed measured formation enthalpies by 0.04 eV per atom on average, but, partly against estimated enthalpies, it put some halides 0.05 to 0.27 too low."}, "notes": ["A learned potential took the relaxation's first steps, and DFT finished it. No distortion of lower symmetry was looked for, except any that an order of spins or orbitals brings, so the crystal may be unstable against one.", "The values with spin–orbit coupling rest on a further run, with no atom moved and the spins started along c. All the others leave it out.", "The hull is built from a list of measured and predicted phases of these elements, in the same method. Most of those were relaxed by a learned potential and then loosely by DFT, which in a few left the potential's cell as it was.", "The energies of the metals with a U, and of O₂, F₂ and Cl₂, each have a shift that is fitted to measured formation enthalpies.", "In our tests on halides, partly against estimated enthalpies, the method favoured trivalent Np too much, by up to 0.25 eV per atom, which bears on the energy above the hull.", "The formation energy is relative to hcp Zn, Np's fitted energy and F₂'s fitted energy.", "Our list of phases has no other structure of this formula, so none was compared.", "The moments on neptunium are the spins alone, without the orbital moment, which opposes the spin and is usually as large or larger. The real moments on neptunium, and their order, may be quite different, or they may vanish.", "Neptunium has no stable isotope, so this crystal is radioactive.", "The formation energy isn't corrected for spin–orbit coupling.", "In our tests on NpO₂ and PuO₂, the gap in r²SCAN+U was 0.9 to 1.4 eV too narrow (against the measured gaps in McCleskey et al., J. Appl. Phys. 113, 013515, 2013).", "With spin–orbit coupling a gap in r²SCAN+U is usually too narrow, so it needn't be nearer the real one than the gap without.", "r²SCAN+U can choose the wrong magnetic order, or give one to a crystal that really has none."], "caution": "Some of these results are doubtful; see the notes after them.", "values": {"formation_energy_eV_per_atom": -3.403, "energy_above_hull_meV_per_atom": 49, "band_gap_eV": 2.83, "gap_is_direct": true, "least_direct_gap_eV": 2.83, "density_g_per_cm3": 4.71, "volume_Å3_per_atom": 18.35, "magnetic_order": "ferromagnetic", "kind_of_order_is_decided_in_this_method": false, "net_moment_μB_per_formula_unit": 3.0, "band_gap_with_spin_orbit_eV": 2.68, "dimensions_of_bonding": 3, "is_polar": false, "nearest_neighbours_Å": {"Zn–F": 2.01, "Np–F": 2.17}, "neighbours": {"Zn": "6 F at 2.01 Å [ZnF₆ octahedron]", "Np": "6 F at 2.17 Å [NpF₆ octahedron]", "F": "1 Zn at 2.01 Å and 1 Np at 2.17 Å"}, "lowest_mixture_of_other_formulas": [{"formula": "NpF4", "space_group": "C2/c", "share_of_atoms": 0.625, "formation_energy_eV_per_atom": -3.96, "structure_is_from": "OQMD"}, {"formula": "ZnF2", "space_group": "P4_2/mnm", "share_of_atoms": 0.375, "formation_energy_eV_per_atom": -2.605, "structure_is_from": "the Materials Project"}], "energy_above_that_mixture_meV_per_atom": 49}, "structure": {"cell": {"a": 8.373}, "sites": [["Zn", "4a", 0, 0, 0], ["Np", "4b", 0.5, 0.5, 0.5], ["F", "24e", 0.2406, 0, 0]], "relaxed_in": "r²SCAN+U (U = 1 eV on Np)", "before_relaxation": {"source": "a calculated one from the Alexandria database", "space_group": "Fm-3m", "cell": {"a": 8.442}, "sites": [["Zn", "4a", 0, 0, 0], ["Np", "4b", 0.5, 0.5, 0.5], ["F", "24e", 0.2429, 0, 0]]}}, "notes_on_the_results": {"notes": ["Another state ties with parallel spins, which are shown by convention.", "The lowest orders that were compared lie within 1 meV per magnetic atom of each other, so in this method the crystal would order only below about 10 K, if at all, unless other pairs of spins couple more strongly.", "Through its 6 F, Zn shares corners with 6 Np. Through its 6 F, Np shares corners with 6 Zn.", "The magnetic order is undecided, since the lowest states are too close to rank with confidence.", "The gap depends on the order: in r²SCAN+U and on the same k-points, another state, with opposed spins and no net moment, has a gap that is 0.11 eV wider.", "Occupations of the f shells' natural orbitals, out of 1 for each spin, with U = 1 eV on Np: Np, majority 1.00 × 3, 0.11 × 3, 0.00 and minority 0.09 × 3, 0.03 × 3, 0.00. These 5f orbitals are found without spin–orbit coupling, which would mix them, so the real states are combinations of them.", "The electrons with a U may settle in several states, and this is the lowest that a search found in this cell.", "The band gap is direct, at L. Both edges of the gap belong to the majority spin."]}, "run_times": {"relaxation_and_ground_state": ["The learned potential PET-OMat, first guess at the structure, which DFT may not use (8 atoms): 9 s on 4 vCPUs (Intel Xeon).", "r²SCAN+U single point, 10 runs: from 4 s (8 atoms, 4×4×4 k-mesh, spin-polarised, light settings) to 21 s (8 atoms, 4×4×4 k-mesh, light settings) on 4 vCPUs, summing to 1.9 min.", "r²SCAN+U single point (16 atoms, 256 k-points, spin-polarised): 13 s on 16 vCPUs (AMD EPYC).", "r²SCAN+U search for the lowest filling of the orbitals, 2 runs (8 atoms, 16 k-points, spin-polarised, light settings): 5 to 39 s each on 4 vCPUs (Intel Xeon).", "r²SCAN+U relaxation (8 atoms, 4×4×4 k-mesh, spin-polarised, 6 steps): 20 s on 4 vCPUs (AMD EPYC).", "r²SCAN+U single point with band energies, 4 runs (8 atoms, spin-polarised): from 17 s (4×4×4 k-mesh, bands at 10 k-points) to 24 s (8×8×8 k-mesh, bands at 32 k-points) on 4 vCPUs (Intel Xeon), summing to 85 s.", "r²SCAN+U+SOC single point with band energies (8 atoms, 4×4×4 k-mesh, bands at 10 k-points): 63 s on 4 vCPUs (Intel Xeon).", "r²SCAN+U+SOC single point with band energies (8 atoms, 4×4×4 k-mesh, with a search for the band edges over many further k-points): 53 s on 16 vCPUs (AMD EPYC).", "Together these used 40 vCPU-minutes."]}}